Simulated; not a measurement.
{"formula": "Ag2Al2Te3Se", "space_group": "C2", "property": "quasiparticle band gap", "method": {"name": "G₀W₀ from r²SCAN with the DFT code's correction for the incomplete basis, without phonons or spin–orbit coupling, but for the values that name the coupling", "program": "The DFT code, with the basis correction from", "known_error": "In our tests on 29 compounds of Ag, G₀W₀ from r²SCAN with the basis correction and the self-energy's diagonal alone missed 16 measured band gaps by 0.2 eV on average (by 7% in the median) and by 0.4 at worst, and was too wide in 4 and too narrow in 12. It lay from 0.27 eV below to 0.70 eV above the 13 measured optical gaps, which excitons can lower, and differed from them by 9% in the median. Spin–orbit coupling was included in those tests."}, "notes": ["For the gap with spin–orbit coupling, each band edge is moved as the coupling moves it in r²SCAN."], "structure": {"cell": {"a": 13.175, "b": 6.289, "c": 6.218, "beta": 117.11}, "sites": [["Ag", "4c", 0.1188, 0, 0.8582], ["Al", "4c", 0.1205, 0.4774, 0.3822], ["Te", "2a", 0, 0.7102, 0], ["Te", "4c", 0.25, 0.7346, 0.7307], ["Se", "2b", 0, 0.27, 0.5]], "relaxed_in": "r²SCAN+rVV10", "starting_structure": "a calculated one from the Open Quantum Materials Database"}, "values": {"band_gap_eV": 2.38, "gap_type": "direct", "valence_top_at": "Γ", "conduction_bottom_at": "Γ", "least_direct_gap_eV": 2.38, "numerical_error_eV": 0.25, "quasiparticle_weight_at_valence_top": 0.78, "quasiparticle_weight_at_conduction_bottom": 0.8, "gap_between_the_same_states_in_r²SCAN_eV": 1.66, "gap_between_the_same_states_with_bare_exchange_eV": 7.6, "band_gap_with_spin_orbit_eV": 2.26, "least_direct_gap_with_spin_orbit_eV": 2.26}, "ground_state": {"method": "r²SCAN+rVV10", "program": "dft", "energy_above_hull_meV_per_atom": 15, "band_gap_eV": 1.63, "band_gap_with_spin_orbit_eV": 1.5, "magnetic_order": "none"}, "notes_on_the_results": {"notes": ["G₀W₀ starts from r²SCAN without rVV10, whose gap on this structure is 1.66 eV.", "On 32 k-points, with the screening and the empty bands cut off at 100 eV, G₀W₀'s gap is an unconverged 2.17 eV between the final edge states. Extrapolating the mesh, from 16 and 32 points, changes that by +0.01 eV. The DFT code's own correction for the incomplete basis, taken from two further runs on that finer mesh, one without it and one with it and with the program's own choice of bands and screening cutoff, changes it by +0.20 eV. The numerical error is about ±0.25 eV, mostly from the basis. The basis's share of that error isn't measured for this crystal, but is taken as 40% of the correction, and at least 0.25 eV.", "The compact d levels of Ag converge very slowly with the basis in GW, so where they form a band edge, the gap rests on the DFT code's correction for that basis, and may be off by a few tenths of an eV.", "As is usual, this G₀W₀ takes only the self-energy's diagonal, and linearises the quasiparticle equation. The weights Z are from the runs without the basis correction.", "The DFT code gives the quasiparticle levels and their correction for the basis, and our own scripts extrapolate them in k-points and interpolate them onto a denser mesh of k-points."]}, "run_times": {"this_property": ["G₀W₀@r²SCAN quasiparticle energies with their ground state (8 atoms, 16 k-points, 575 bands, 100 eV screening cutoff): 24 s on 4 vCPUs (AMD EPYC).", "G₀W₀@r²SCAN quasiparticle energies with their ground state (8 atoms, 32 k-points, 575 bands, 100 eV screening cutoff): 29 s on 16 vCPUs (AMD EPYC).", "r²SCAN+rVV10 single point with band energies, 2 runs (8 atoms, 48 k-points): 6 s (bands at 1 k-point) and 8 s (bands at 8 k-points) on 4 vCPUs (AMD EPYC).", "G₀W₀@r²SCAN quasiparticle energies without the basis correction, with their ground state (8 atoms, 32 k-points, 575 bands, 100 eV screening cutoff): 66 s on 4 vCPUs (Intel Xeon).", "G₀W₀@r²SCAN quasiparticle energies with the basis correction, with their ground state (8 atoms, 32 k-points, 349 bands, 100 eV screening cutoff): 54 s on 4 vCPUs (Intel Xeon).", "r²SCAN single point, 2 runs (8 atoms): 12 s (48 k-points) and 15 s (180 k-points) on 4 vCPUs (AMD EPYC).", "r²SCAN single point with band energies, 3 runs (8 atoms, 48 k-points): from 6 s (bands at 1 k-point) to 16 s (bands at 93 k-points) on 4 vCPUs (AMD EPYC), summing to 29 s.", "r²SCAN+SOC single point with band energies (8 atoms, 48 k-points, with a search for the band edges over many further k-points): 85 s on 4 vCPUs (Intel Xeon Platinum 8259CL).", "Together these used 28 vCPU-minutes."]}}